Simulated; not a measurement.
{"step": "CHC* → CH* + C*", "face": "ε-TaN(10-11)", "about": "Part of a network of reactions for the thermal atomic layer deposition of TaN on itself. The slab was cut from the crystal at rev-vdW-DF2's lattice (a = 5.210, c = 2.913 Å), and is 9.2 Å thick, with its lowest 58% of atoms held and N outermost. In rev-vdW-DF2 it had the lowest surface energy of 12 endings with the film's own formula, of 4 low-index faces that aren't polar, each in its smallest cell. In rev-vdW-DF2's tests of this slab with Cl, CO and an adatom, a finer k-mesh than the energies' moved an energy of adsorption by up to 0.02 eV (0.7%), a wider cell (where the site was the same) by 0.006 eV (0.3%), and more held layers by 0.03 eV (1.1%), where the percentages are of those energies' mean size. Vibrations are taken on a rigid slab, so by the reduced mass the stretch of a bond to one of its N, other than H's, can be a quarter or more too low. The film is taken to be this form of the crystal, though it may grow in another, or be amorphous.", "method": "Plane-wave PAW DFT in our DFT code. rev-vdW-DF2 made the structures and vibrations, from starts that learned potentials proposed, and r²SCAN+rVV10, optB88-vdW and RPBE are single points on those structures. optB88-vdW is close kin to rev-vdW-DF2, so their agreement shows little, and RPBE has no dispersion, so it binds large fragments too weakly. A star marks what is adsorbed. Each fragment is alone in its cell on a clean face, where a film that grows is crowded and rough. Energies are electronic, with no zero-point energy unless they say so. The slab is Ta48N48, with its lowest 56 atoms held, in a cell of 1.12 nm² by 25 Å, with a dipole correction. Its k-mesh is 2×2 shifted for structures and 3×3 shifted for energies, which are extrapolated from a Gaussian smearing of 0.2 eV. Each energy had a search for lower electronic states. rev-vdW-DF2's also tested for a magnet, and the other methods have spin only where it found one. Wavenumbers are with the slab held still, so by the reduced mass the stretch of a bond to one of its atoms is too low, by up to about half where that atom is much the lighter. Reactants and products are each at their lowest found, and apart, from runs that aren't among those timed here. Atoms count as bonded within 1.22 times the sum of their covalent radii plus 0.1 Å, and hollows of different stacking aren't told apart.", "search": "The learned potential PET-MAD began 18 scans and 40 guesses with the bonds half made, and refined the lowest, which it also tried at 24 other places. Another learned potential climbed from 32 copies of the lowest tops. DFT tried 3 of the lowest paths, and a lower one may exist. Moves between sites and conformers are taken to be faster than the step. One calculator jumped between all these structures, which is the likely cause of any warning on its trajectory's energy.", "known_errors": ["Against 15 barriers of small molecules on Ru, Rh, Ir and NiAl, derived from measurements (three are those of functionals that match molecular beams, one of them RPBE), the mean absolute error was 0.41 eV (46% of the mean size) in rev-vdW-DF2, 0.50 (55%) in r²SCAN+rVV10, 0.35 (39%) in optB88-vdW and 0.16 (18%) in RPBE. On average rev-vdW-DF2 put the 7 from the gas 0.56 eV (77%) too low, the 5 splittings on the surface 0.29 eV (31%) too low and the 3 recombinations 0.28 eV (22%) too high. In rev-vdW-DF2, 29 differences between them of over 0.2 eV (0.87 on average) were 58% off, and 86% had the right sign. So rev-vdW-DF2 missed our pass mark (0.2 eV and 25%, with differences under 50% off and 85% right in sign). RPBE met it. Trends between faces are barely tested. No measured case had a halogen, a precursor or a large ligand, or was on Mo or a silicide.", "A random 162 steps were searched again on PET-MAD alone, about three times as hard and from another seed. In rev-vdW-DF2 its top was over 0.1 eV lower (about 14% of a typical barrier) in 24, and that much higher in 11. Only 10 of the lower ones were converged saddles that lead to the products, and those were at most 0.5 eV lower.", "As a test of the program alone, VASP made r²SCAN+rVV10 single points on the same structures for 1099 steps of smaller fragments without spin. Its barriers differed from our DFT code's by a mean 0.004 eV (0.6% of their mean size), and by at most 0.03."], "outcome": "The top is a saddle that was converged on DFT's forces, with a negative curvature along its mode. DFT relaxations from its two sides gave the structures before and after it. Those could stop at 0.05 eV/Å, so either may be a shelf and no true minimum.", "top_above_the_reactants_eV": {"rev-vdW-DF2": 2.4, "r²SCAN+rVV10": 2.49, "optB88-vdW": 2.35, "RPBE": 2.35, "range": "0.14 eV, 6% of their mean size (0.14 eV without RPBE)"}, "reaction_energy_eV": {"rev-vdW-DF2": 0.13, "r²SCAN+rVV10": 0.08, "optB88-vdW": 0.01, "RPBE": -0.05, "range": "0.18 eV, of values near zero (0.12 eV without RPBE)", "signs": "differ, but only by RPBE's"}, "rates": {"about": "By transition-state theory, at kT/h over the highest in free energy of the top and the two sides, with no tunnelling, diffusion or count of equivalent paths. Where two fragments meet, a constant is per site, and is to be multiplied by both coverages. The adsorbate's atoms vibrate harmonically on a rigid slab, with imaginary modes and those under 50 cm⁻¹ raised to that, which understates the entropy of what is loosely bound.", "°C": [200, 300, 400], "forward": {"rev-vdW-DF2_zero_point_change_to_the_top_eV": -0.06, "rev-vdW-DF2_prefactor_over_the_top_at_300_°C_per_s": "1.2e+13", "log10_rate_constant_per_s": {"rev-vdW-DF2": [-11.9, -7.5, -4.4], "r²SCAN+rVV10": [-12.9, -8.3, -5.1], "optB88-vdW": [-11.3, -7.0, -3.9], "RPBE": [-11.3, -7.0, -3.9], "range": [1.6, 1.3, 1.2], "range_without_RPBE": [1.6, 1.3, 1.2]}}, "backward": {"rev-vdW-DF2_zero_point_change_to_the_top_eV": -0.02, "rev-vdW-DF2_prefactor_over_the_top_at_300_°C_per_s": "1.1e+13", "log10_rate_constant_per_s": {"rev-vdW-DF2": [-11.0, -6.7, -3.8], "r²SCAN+rVV10": [-12.5, -8.0, -4.8], "optB88-vdW": [-11.6, -7.3, -4.2], "RPBE": [-12.2, -7.8, -4.6], "range": [1.5, 1.3, 1.0], "range_without_RPBE": [1.5, 1.3, 1.0]}}}, "in_rev-vdW-DF2": {"apart": {"CHC*": "C to 3 Ta (×2)", "CH*": "C to 3 Ta", "C*": "C to 3 Ta"}, "along_the_path": {"before": {"eV_against_the_top_on_the_structures_mesh": -2.43, "parting_C1–C2_Å": 1.39, "bonded": "C to 3 Ta (×2)"}, "top": {"eV_against_the_top_on_the_structures_mesh": 0.0, "parting_C1–C2_Å": 2.33, "bonded": "C to 2 Ta; C to 3 Ta"}, "after": {"eV_against_the_top_on_the_structures_mesh": -0.61, "parting_C1–C2_Å": 2.95, "bonded": "C to 1 N and 2 Ta; C to 3 Ta"}}, "at_the_top": {"bonds_to_the_slab_Å": {"C1–Ta(s)": [2.03, 2.06], "C2–Ta(s)": [2.02, 2.37, 2.59]}, "own_bonds_Å": {"C2–H3": 1.1}, "bader_charge_e": -1.77, "bader_charges_e": {"C1": -0.78, "C2": -1.06, "H3": 0.07}, "work_function_eV": {"clean": 4.28, "with_it": 4.67}, "d_band_centre_of_the_bonded_atoms_when_clean_eV": 0.9, "largest_move_of_a_slab_atom_Å": 0.25, "wavenumbers_cm-1": "392i 196 287 479 614 667 719 758 3039", "structure_Å": "C1 0.00 0.00 0.53; C2 1.03 2.08 0.66; H3 1.30 1.67 1.64; Ta(s) -1.03 1.26 -0.67; Ta(s) 1.07 -1.42 -0.50; Ta(s) 2.27 1.19 -1.15; Ta(s) 0.99 3.76 -0.47"}}, "run_times": ["a search for a fragment's poses with the learned potential PET-MAD (99 atoms): 232 s on 16 vCPUs (Intel Xeon).", "a search for a step's saddles with the learned potential PET-MAD (99 atoms): 411 s on 16 vCPUs (AMD EPYC).", "rev-vdW-DF2 search for a saddle and its ends in our DFT code, with the learned potential PET-MAD choosing the steps, 2 runs (99 atoms): 535 to 2,093 s each on 16 vCPUs (AMD EPYC, Intel Xeon).", "rev-vdW-DF2 relaxation of a slab in our DFT code (96 atoms): 72 s on 16 vCPUs (AMD EPYC).", "rev-vdW-DF2 single point on a slab in our DFT code, with a search for lower electronic states, 3 runs (96 to 99 atoms): 51 to 2,038 s each on 16 vCPUs (Intel Xeon).", "r²SCAN+rVV10 single point on a slab in our DFT code, with a search for lower electronic states, 2 runs (96 to 99 atoms): 352 to 514 s each on 16 vCPUs (AMD EPYC, Intel Xeon).", "optB88-vdW single point on a slab in our DFT code, with a search for lower electronic states, 2 runs (96 to 99 atoms): 78 to 144 s each on 16 vCPUs (AMD EPYC, Intel Xeon).", "RPBE single point on a slab in our DFT code, with a search for lower electronic states, 2 runs (96 to 99 atoms): 76 to 153 s each on 16 vCPUs (AMD EPYC, Intel Xeon).", "searches for saddles and their ends with a learned potential, and not DFT (99 atoms): 14 s on one shared H100.", "rev-vdW-DF2 force constants of an adsorbate by finite differences in our DFT code (99 atoms): 716 s on 16 vCPUs (AMD EPYC)."]}